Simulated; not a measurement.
{"formula": "Ni2CoGa", "space_group": "C2/m", "property": "Bader charges", "method": {"name": "r²SCAN, with Bader's analysis of the density", "program": "our DFT code", "known_error": "In our tests on over 100 crystals, our DFT code's and VASP's mean charges of an element differed by 0.01 e in the median, and by about 0.3 e at most, in perchlorates, where our DFT code's match a calculation with all the electrons."}, "notes": ["Sites are numbered by element in the order of the structure's list, and are given only where an element's atoms differ by 0.05 e or more.", "A Bader charge is not an oxidation state: in a salt it's usually smaller, and in an alloy it also counts how the atoms share the space.", "Our own script averages the atoms' charges, and gives any maximum of the density on a bond between two like atoms of a non-metal or metalloid to those atoms.", "Electrons between the atoms, as in an electride, count as an atom's unless the density has a maximum there.", "The remaining notes are on the crystal's structure and ground state.", "r²SCAN puts the magnetic metals Cr, Fe and Co too low in energy beside many of their compounds, so one that has been made can seem unstable, most of all where that element is among its competing phases.", "r²SCAN can give a metal moments that are too large, or that the real one lacks, and can choose the wrong order."], "caution": "The crystal's structure or ground state is in some doubt; see the notes after the results.", "structure": {"cell": {"a": 8.045, "b": 3.521, "c": 7.113, "beta": 116.84}, "sites": [["Ni", "2a", 0, 0, 0], ["Ni", "2c", 0, 0, 0.5], ["Ni", "4i", 0.2515, 0, 0.369], ["Co", "4i", 0.2495, 0, 0.8828], ["Ga", "4i", 0.4904, 0, 0.7404]], "relaxed_in": "r²SCAN", "starting_structure": "a calculated one from the Alexandria database"}, "values": {"mean_charges_e": {"Ni": -0.19, "Co": 0.03, "Ga": 0.34}, "charges_of_unlike_sites_e": {"Ni1": -0.22, "Ni2": -0.17, "Ni3": -0.18}, "mean_basin_volumes_Å3": {"Ni": 11.3, "Co": 11.1, "Ga": 11.3}}, "ground_state": {"method": "r²SCAN", "program": "our DFT code", "energy_above_hull_meV_per_atom": 83, "magnetic_order": "ferromagnetic"}, "notes_on_the_results": {"notes": ["The remaining notes are on the crystal's structure and ground state.", "Another structure of this formula, one built by analogy with a form of Ni₂MnGa, in space group I4/mmm, lies 17 meV per atom below the crystal."]}, "run_times": {"this_property": ["Our DFT code, r²SCAN single point with Bader charges (8 atoms, 1,080 k-points, spin-polarised): 79 s on 16 vCPUs (AMD EPYC)."]}}